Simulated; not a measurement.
{"formula": "Mn2Pd9Zn", "space_group": "P4/mmm", "property": "plasma frequency and Fermi velocity", "method": {"name": "r²SCAN", "program": "The DFT code and BoltzTraP2 26.3.1", "known_error": "In our tests on 28 metals, its plasma frequencies missed the measured ones by 13% in the median and were mostly too high, most of all in the magnets Fe and FeSn, at 1.7 and 2.6 times the measured."}, "notes": ["BoltzTraP2 interpolated the bands from 6936 irreducible k-points. The sums over the Fermi surface are at 300 K, without spin–orbit coupling. The plasma frequency is Drude's, unscreened. All electrons are taken to have one mean free path λ, which isn't calculated. Correlations that make electrons heavier are left out.", "These are the figures of the magnetic order that is given, and can change much with that order.", "The remaining notes are on the crystal's structure and ground state.", "r²SCAN can give a metal moments that are too large, or that the real one lacks, and can choose the wrong order."], "caution": "Some of these results are doubtful; see the notes after them.", "values": {"plasma_frequency_eV": 3.97, "rms_fermi_velocity_1e5_m_per_s": 3.05, "resistivity_times_mean_free_path_1e-16_ohm_m2": 11.6, "lowest_plasma_frequency_eV": 3.15, "highest_plasma_frequency_eV": 4.32, "resistivity_times_mean_free_path_along_best_axis_1e-16_ohm_m2": 9.87, "resistivity_times_mean_free_path_along_worst_axis_1e-16_ohm_m2": 17.7}, "structure": {"cell": {"a": 3.89, "c": 11.69}, "sites": [["Mn", "2g", 0, 0, 0.3313], ["Pd", "1c", 0.5, 0.5, 0], ["Pd", "2e", 0, 0.5, 0.5], ["Pd", "2h", 0.5, 0.5, 0.3332], ["Pd", "4i", 0, 0.5, 0.1652], ["Zn", "1a", 0, 0, 0]], "relaxed_in": "r²SCAN", "starting_structure": "a calculated one from the Alexandria database"}, "ground_state": {"method": "r²SCAN", "program": "dft", "energy_above_hull_meV_per_atom": 19, "magnetic_order": "antiferromagnetic"}, "notes_on_the_results": {"notes": ["The plasma frequency is 4.32 eV in the ab plane and 3.15 along c, with a root mean square of 3.97. On their own k-mesh, these sums have 0.95 states per eV and atom at the Fermi level.", "The resistivity times λ is 9.87 × 10⁻¹⁶ Ω m² in the ab plane and 17.7 along c, with a harmonic mean of 11.6.", "These figures aren't quite converged: between the two densest k-meshes that were used, the lowest, the middle and the highest plasma frequency differ by 0.13, 0.12 and 0.12 eV, and their root mean square by 3%."]}, "run_times": {"this_property": ["r²SCAN single point with band energies, 73 runs (24 atoms, 324 k-points, spin-polarised): from 54 s (bands at 36 k-points) to 2.6 min (bands at 198 k-points) on 16 vCPUs (AMD EPYC), summing to 2.4 h.", "BoltzTraP2, band interpolation and Boltzmann transport, 6 runs (24 atoms, 34 bands): from 6 s (77 irreducible k-points) to 66 s (2,686 irreducible k-points) on 4 vCPUs (Intel Xeon), summing to 1.9 min.", "BoltzTraP2, band interpolation and Boltzmann transport (24 atoms, 34 bands, 6,936 irreducible k-points): 8.2 min on 32 vCPUs (AMD EPYC).", "Together these used 42 vCPU-hours."]}}